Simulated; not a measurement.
{"formula": "Ge2SbTe4", "space_group": "C2/m", "property": "Mössbauer parameters", "of": {"nucleus": "121Sb"}, "method": {"name": "r²SCAN+rVV10", "program": "dft", "known_error": "In our tests its isomer shifts missed 16 measured ones by 0.5 mm/s on average, and its quadrupole couplings missed 83 measured ones of various elements, three of them Sb's, by 10% in the median."}, "notes": ["The parameters are for atoms at rest. Velocities are for the γ ray of 37.13 keV. The coupling is eQVzz, for the ground level's tabulated quadrupole moment Q of −543 mb (Stone, IAEA, INDC(NDS)-0833, 2021).", "The isomer shift is against InSb, from the density at the nucleus by a straight line that is fitted to the measured shifts of 16 sites. In our tests that line put InSb itself at +0.47 mm/s, and not at zero. How well it ranks similar crystals hasn't been tested.", "Spin–orbit coupling is left out, which can move the gradients at and beside Sb and Te. In our tests it moved some heavy elements' by next to nothing, and Bi's in Bi₂Se₃ by over half.", "Where the asymmetry is near 1, the signs and Vzz's axis say little."], "values": {"sites": {"Sb": {"isomer_shift_mm_per_s": -5.35, "quadrupole_coupling_mm_per_s": -2.3, "Vzz_1e21_V_per_m2": 5.24, "asymmetry": 0.82, "Vzz_axis": "at 75° to its shortest bond (to Te)"}}}, "structure": {"cell": {"a": 16.068, "b": 4.076, "c": 7.153, "beta": 115.79}, "sites": [["Ge", "4i", 0.2544, 0, 0.282], ["Sb", "2a", 0, 0, 0], ["Te", "4i", 0.1291, 0, 0.4662], ["Te", "4i", 0.3694, 0, 0.04]], "relaxed_in": "r²SCAN+rVV10", "starting_structure": "a calculated one from the Alexandria database"}, "ground_state": {"method": "r²SCAN+rVV10", "program": "dft", "energy_above_hull_meV_per_atom": 87, "magnetic_order": "none"}, "notes_on_the_results": {"notes": ["By Löwdin's projections, Sb's valence shell holds 1.88 s and 2.77 p electrons, of which the p orbital along the axis of Vzz holds 0.91 electrons, and the two across it 0.93 each on average. These counts move charge from anions to cations, so they compare only between sites with like neighbours, and to about 0.03 electron. In our tests an imbalance of under 0.2 electron followed the gradient poorly. In a few test crystals an s electron was worth about −19 mm/s of shift, and a p electron +1."]}, "run_times": {"this_property": ["r²SCAN+rVV10 single point with electric field gradients, 2 runs (7 atoms): 15 s (1,024 k-points) and 20 s (1,920 k-points) on 16 vCPUs (AMD EPYC).", "r²SCAN+rVV10 single point (7 atoms, 432 k-points): 13 s on 16 vCPUs (AMD EPYC).", "Together these used 13 vCPU-minutes."]}}